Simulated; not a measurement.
{"material": "GaN with Sc on 8.33% of the cation sites, as a (0001) film at 0% biaxial strain", "series": ["GaN with 4 X on cation sites, in a cell of 48 formula units, as a film at 0% strain: the element X changes", "GaN with n Sc on cation sites, in a cell of 48 formula units, as a film at 0% strain: the number n changes", "GaN with 4 Sc on cation sites, in a cell of 48 formula units, as a film: the strain changes"], "method": "Plane-wave PAW DFT in our DFT code, with static nuclei, in a neutral periodic cell of 48 formula units, Ga44Sc4N48. Structures were searched with the learned potential PET-MAD, which also proposed the steps, and relaxed on r²SCAN+rVV10's forces at the k-point (¼, ¼, ¼). Values in r²SCAN, PBEsol and LDA are each relaxed again in that functional, on its own lattice, and HSE06's are single points on the r²SCAN+rVV10 structures. Energies, gaps and charges are taken on four k-points that include Γ, after a search for lower electronic states, which also tries spin in the main method, and in the others if the gap is narrow. A gap is between the last filled and the first empty level there, a defect's included. The smooth cutoff is centred at 570 eV, or 510 eV in HSE06. The film is a bulk cell with no surfaces, whose plane is held at this strain from the same composition's stress-free wurtzite phase (positive is tensile). Its height is free. The cations are in one fixed quasi-random arrangement. Coordinations are Hoppe's effective ones, with their weighted bond lengths. The layered structure is the wurtzite's own cell, relaxed with each column's mean buckling held at zero, so it needn't be a minimum. Two cells' levels are lined up by the mean electrostatic potential at their N atoms. There is no vibrational, surface or interface energy.", "known_errors": ["The checks against measurements give mean differences, for r²SCAN+rVV10 unless another method is named. Our marks were set beforehand. A value's is in brackets, and changes between compositions or stresses have to be within 50% of their size, with 80% going the right way.", "The lattice constant a, against AlScN and GaScN films: 0.8% off on 13 values (mark 1%); the changes are 31% off; 9 of 9 go the right way. This met our marks.", "The ratio c/a, against AlScN, AlBN, GaScN and ZnMgO films: 0.9% off on 20 values (mark 1.5%); the changes are 33% off; 12 of 12 go the right way. This met our marks.", "The HSE06 gap, against AlScN, AlBN, AlYN and ZnMgO films: 12% off on 13 values (mark 10%); the changes are 39% off; 7 of 8 go the right way. This missed our marks.", "The dopant's share past which rock salt is lower than wurtzite, against where it first appears in films: 33% off on 4 values (mark 25%). This missed our marks. It's 49% against 35 to 40% in AlScN, 37% against 58% in ZnMgO, and 19% against 30% in AlCrN.", "Other dopants weren't checked, nor the effects of vacancies or strain.", "VASP's r²SCAN+rVV10 differs by 1% on 7 energies (of 339 meV per formula unit on average).", "In undoped crystals, on 33 energies (of 350 meV per formula unit on average), the differences from the RPA are 3% for r²SCAN+rVV10, 5% for r²SCAN, 9% for PBEsol, 6% for LDA and 4% for HSE06.", "A doped cell's stress-free phases are searched twice, the second time harder. So a lower form may remain.", "Another quasi-random arrangement of the dopants changed 36 energies between phases by 5% on average, and 27 meV per formula unit at most."], "energy_over_the_wurtzite_phase_meV_per_formula_unit": {"layered hexagonal (held flat)": {"r²SCAN+rVV10": 514.4, "r²SCAN": 507.8, "PBEsol": 488.6, "LDA": 512.2, "HSE06": 515.0, "methods_agree_on_the_sign": "yes"}}, "lowest_of_these": {"r²SCAN+rVV10": "wurtzite", "r²SCAN": "wurtzite", "PBEsol": "wurtzite", "LDA": "wurtzite", "HSE06": "wurtzite"}, "changes": {"from": "GaN with Sc on 8.33% of the cation sites, stress-free", "the layered hexagonal (held flat) phase's energy over the wurtzite phase's, in meV per formula unit": {"r²SCAN+rVV10": 103.8, "r²SCAN": 89.7, "PBEsol": 99.4, "LDA": 109.5, "HSE06": 101.2, "methods_agree_on_the_sign": "yes"}, "the wurtzite phase's gap, in eV": {"r²SCAN+rVV10": 0.0, "r²SCAN": 0.0, "PBEsol": 0.0, "LDA": 0.0, "HSE06": 0.0, "methods_agree_on_the_sign": "too close to tell"}, "the wurtzite phase's last filled and first empty levels, in eV": {"HSE06": [0.0, 0.0]}}, "phases": {"wurtzite": {"search": "PET-MAD relaxed 17 starts, of which 17 kept this phase, and r²SCAN+rVV10 refined 1.", "r²SCAN+rVV10": {"a_A": 3.205, "c_A": 5.188, "c_over_a": 1.619, "mean_u": 0.3784, "least_and_most_buckling_of_a_column_A": [0.57, 0.65], "volume_per_cation_site_A3": 23.08, "by_element": {"Ga": {"coordination": 4.0, "bond_A": 1.948, "bader_charge_e": 1.66}, "Sc": {"coordination": 4.0, "bond_A": 2.063, "bader_charge_e": 1.9}, "N": {"coordination": 4.0, "bond_A": 1.955, "bader_charge_e": -1.68}}, "mean_stress_in_the_plane_GPa": 0.0}, "r²SCAN": {"a_A": 3.212, "c_A": 5.199}, "PBEsol": {"a_A": 3.21, "c_A": 5.197}, "LDA": {"a_A": 3.18, "c_A": 5.151}, "gap_eV": {"r²SCAN+rVV10": 2.56, "r²SCAN": 2.56, "PBEsol": 2.1, "LDA": 2.34, "HSE06": 3.43}}, "layered hexagonal (held flat)": {"r²SCAN+rVV10": {"a_A": 3.205, "c_A": 5.017, "c_over_a": 1.565, "mean_u": 0.5, "least_and_most_buckling_of_a_column_A": [0.0, 0.0], "volume_per_cation_site_A3": 22.32, "by_element": {"Ga": {"coordination": 3.0, "bond_A": 1.844, "bader_charge_e": 1.7}, "Sc": {"coordination": 4.1, "bond_A": 2.041, "bader_charge_e": 1.89}, "N": {"coordination": 3.0, "bond_A": 1.854, "bader_charge_e": -1.71}}, "mean_stress_in_the_plane_GPa": -19.3}, "r²SCAN": {"a_A": 3.212, "c_A": 5.085}, "PBEsol": {"a_A": 3.21, "c_A": 5.028}, "LDA": {"a_A": 3.18, "c_A": 4.966}, "gap_eV": {"r²SCAN+rVV10": 2.44, "r²SCAN": 2.4, "PBEsol": 1.95, "LDA": 2.23, "HSE06": 3.27}, "last_filled_and_first_empty_levels'_shifts_from_the_wurtzite_phase_eV": {"HSE06": [0.42, 0.26]}}}, "r²SCAN+rVV10_structure_of_the_wurtzite_phase": {"cell_A": [[9.616, 0.0, 0.0], [0.0, 11.104, 0.0], [0.0, 0.0, 10.376]], "fractional_positions": {"Ga": "0.9996 0.0010 0.0002; 0.1659 0.2501 0.9995; 0.0008 0.1667 0.2506; 0.1624 0.4157 0.2485; 0.9969 0.9998 0.5006; 0.1631 0.2509 0.5004; 0.9999 0.1670 0.7500; 0.1648 0.4174 0.7519; 0.9992 0.5003 0.0001; 0.1655 0.7497 0.0001; 0.0015 0.6668 0.2505; 0.1631 0.9158 0.2481; 0.9964 0.4990 0.5007; 0.1625 0.7517 0.5004; 0.0002 0.6661 0.7499; 0.1647 0.9166 0.7529; 0.3327 0.0000 0.0016; 0.5003 0.2485 0.0021; 0.3313 0.1693 0.2488; 0.5027 0.4122 0.2500; 0.5034 0.2473 0.4985; 0.3321 0.1638 0.7518; 0.3325 0.5006 0.0046; 0.4978 0.7514 0.9977; 0.3310 0.6718 0.2490; 0.5008 0.9183 0.2482; 0.5031 0.7518 0.5026; 0.3306 0.6688 0.7510; 0.5005 0.9171 0.7522; 0.6676 0.0001 0.0001; 0.8338 0.2493 0.0002; 0.6680 0.1654 0.2501; 0.8349 0.4132 0.2503; 0.6707 0.9989 0.5002; 0.8335 0.2493 0.5001; 0.6681 0.1632 0.7500; 0.8363 0.4161 0.7508; 0.6678 0.4976 0.0005; 0.8364 0.7517 0.9988; 0.8360 0.9190 0.2501; 0.6725 0.4999 0.5015; 0.8342 0.7504 0.5022; 0.6696 0.6687 0.7514; 0.8348 0.9172 0.7507", "Sc": "0.3329 0.0000 0.4958; 0.5002 0.4153 0.7483; 0.3308 0.5020 0.4905; 0.6669 0.6673 0.2462", "N": "0.0003 0.0024 0.1878; 0.1653 0.2506 0.1870; 0.9989 0.1652 0.4392; 0.1538 0.4126 0.4348; 0.0001 0.0009 0.6893; 0.1669 0.2503 0.6899; 0.9999 0.1669 0.9382; 0.1664 0.4171 0.9410; 0.9982 0.5007 0.1879; 0.1648 0.7499 0.1874; 0.9986 0.6648 0.4395; 0.1551 0.9138 0.4350; 0.0001 0.4997 0.6893; 0.1647 0.7516 0.6893; 0.0003 0.6660 0.9378; 0.1657 0.9166 0.9413; 0.3315 0.0013 0.1922; 0.5003 0.2467 0.1897; 0.3318 0.1771 0.4355; 0.5115 0.4125 0.4396; 0.3317 0.9976 0.6958; 0.5002 0.2383 0.6860; 0.3328 0.1667 0.9406; 0.4984 0.4161 0.9478; 0.3333 0.5006 0.1962; 0.4911 0.7555 0.1837; 0.3331 0.6804 0.4361; 0.5113 0.9139 0.4356; 0.3247 0.5048 0.6894; 0.5002 0.7502 0.6919; 0.3319 0.6665 0.9397; 0.5002 0.9181 0.9401; 0.6682 0.9999 0.1880; 0.8346 0.2479 0.1887; 0.6692 0.1642 0.4382; 0.8339 0.4147 0.4385; 0.6682 0.9976 0.6891; 0.8331 0.2496 0.6889; 0.6670 0.1665 0.9389; 0.8342 0.4155 0.9388; 0.6684 0.4903 0.1871; 0.8434 0.7557 0.1857; 0.6679 0.6662 0.4460; 0.8341 0.9156 0.4387; 0.6768 0.5044 0.6889; 0.8355 0.7517 0.6906; 0.6672 0.6668 0.9422; 0.8338 0.9177 0.9384"}}, "run_times": ["one phase's search with PET-MAD, and its r²SCAN+rVV10 relaxations in our DFT code (96 atoms): 119 s on 4 vCPUs (AMD EPYC).", "one phase's search with PET-MAD, and its r²SCAN+rVV10 relaxations in our DFT code (96 atoms): 130 s on 8 vCPUs (AMD EPYC).", "one phase's r²SCAN+rVV10 relaxations in our DFT code as a clamped film, with starts and steps from PET-MAD (96 atoms): 154 s on 8 vCPUs (AMD EPYC).", "one route's r²SCAN+rVV10 relaxations and elastic bands in our DFT code, with starts and steps from PET-MAD (96 atoms): 1,962 s on 8 vCPUs (Intel Xeon).", "r²SCAN+rVV10 single points in our DFT code, with a search for lower electronic states and Bader charges (96 atoms): 2,180 s on 8 vCPUs (Intel Xeon).", "the phases, bands and saddle relaxed again in r²SCAN, in our DFT code, with steps from PET-MAD (96 atoms): 1,081 s on 8 vCPUs (Intel Xeon).", "r²SCAN single points in our DFT code, with a search for lower electronic states (96 atoms): 664 s on 8 vCPUs (Intel Xeon).", "the phases, bands and saddle relaxed again in PBEsol, in our DFT code, with steps from PET-MAD (96 atoms): 798 s on 8 vCPUs (Intel Xeon).", "PBEsol single points in our DFT code, with a search for lower electronic states (96 atoms): 158 s on 8 vCPUs (Intel Xeon).", "the phases, bands and saddle relaxed again in LDA, in our DFT code, with steps from PET-MAD (96 atoms): 990 s on 8 vCPUs (Intel Xeon).", "LDA single points in our DFT code, with a search for lower electronic states (96 atoms): 96 s on 8 vCPUs (Intel Xeon).", "HSE06 single points in our DFT code, with a search for lower electronic states (96 atoms): 1,494 s on 16 vCPUs (Intel Xeon)."]}